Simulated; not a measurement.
{"formula": "TiCuBi", "space_group": "Pmma", "property": "plasma frequency and Fermi velocity", "method": {"name": "r²SCAN+rVV10", "program": "The DFT code and BoltzTraP2 26.3.1", "known_error": "In our tests on 28 metals, its plasma frequencies missed the measured ones by 13% in the median and were mostly too high, most of all in the magnets Fe and FeSn, at 1.7 and 2.6 times the measured."}, "notes": ["BoltzTraP2 interpolated the bands from 1860 irreducible k-points. The sums over the Fermi surface are at 300 K, without spin–orbit coupling. The plasma frequency is Drude's, unscreened. All electrons are taken to have one mean free path λ, which isn't calculated. Correlations that make electrons heavier are left out.", "These are the figures of the magnetic order that is given, and can change much with that order.", "The remaining notes are on the crystal's structure and ground state.", "r²SCAN+rVV10 can give a metal moments that are too large, or that the real one lacks, and can choose the wrong order."], "caution": "The crystal's structure or ground state is in some doubt; see the notes after the results.", "structure": {"cell": {"a": 4.051, "b": 3.087, "c": 9.932}, "sites": [["Ti", "2e", 0.25, 0, 0.1502], ["Cu", "2f", 0.25, 0.5, 0.936], ["Bi", "2f", 0.25, 0.5, 0.6669]], "relaxed_in": "r²SCAN+rVV10", "starting_structure": "a calculated one from the Alexandria database"}, "values": {"plasma_frequency_eV": 3.79, "rms_fermi_velocity_1e5_m_per_s": 4.67, "resistivity_times_mean_free_path_1e-16_ohm_m2": 18.9, "lowest_plasma_frequency_eV": 1.05, "highest_plasma_frequency_eV": 5.91, "resistivity_times_mean_free_path_along_best_axis_1e-16_ohm_m2": 8.9, "resistivity_times_mean_free_path_along_worst_axis_1e-16_ohm_m2": 143, "spin_polarisation_of_current_percent": -46}, "ground_state": {"method": "r²SCAN+rVV10", "program": "dft", "energy_above_hull_meV_per_atom": 83, "magnetic_order": "ferromagnetic", "kind_of_order_is_decided_in_this_method": false}, "notes_on_the_results": {"notes": ["The plasma frequency is 5.91 eV along b, 2.64 along a and 1.05 along c, with a root mean square of 3.79.", "The resistivity times λ is 8.90 × 10⁻¹⁶ Ω m² along b, 25.5 along a and 143 along c, with a harmonic mean of 18.9.", "The mean plasma frequency is 1.96 eV for the majority spin and 3.24 eV for the minority spin, which add in squares. In these sums the two spins have 0.28 and 0.24 states per eV and atom, with root-mean-square velocities of 3.28 and 5.92 × 10⁵ m/s. With one relaxation time, the current's spin polarisation is 46%, in favour of the minority spin.", "The remaining notes are on the crystal's structure and ground state.", "The magnetic order is undecided, since the lowest states are too close to rank with confidence."]}, "run_times": {"this_property": ["r²SCAN+rVV10 single point with band energies, 8 runs (6 atoms, 768 k-points, spin-polarised): from 8 s (bands at 120 k-points) to 29 s (bands at 720 k-points) on 16 vCPUs, summing to 2.5 min.", "BoltzTraP2, band interpolation and Boltzmann transport, 4 runs (6 atoms, 10 bands): from 7 s (120 irreducible k-points) to 26 s (1,860 irreducible k-points) on 4 vCPUs (Intel Xeon), summing to 52 s.", "Together these used 43 vCPU-minutes."]}}